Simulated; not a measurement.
{"formula": "Rb2PaUO6", "space_group": "P4/mmm", "property": "Bader charges", "method": {"name": "r²SCAN, with Bader's analysis of the density", "program": "our DFT code", "known_error": "In our tests on over 100 crystals, our DFT code's and VASP's mean charges of an element differed by 0.01 e in the median, and by about 0.3 e at most, in perchlorates, where our DFT code's match a calculation with all the electrons."}, "notes": ["A Bader charge is not an oxidation state: in a salt it's usually smaller, and in an alloy it also counts how the atoms share the space.", "Our own script averages the atoms' charges, and gives any maximum of the density on a bond between two like atoms of a non-metal or metalloid to those atoms.", "The values leave out spin–orbit coupling.", "The remaining notes are on the crystal's structure and ground state.", "Few compounds of Pa have been made, so a missing competing phase is likelier than usual.", "A partly filled 5f shell has several states in r²SCAN, and a calculation can end in one that is up to 0.1 eV per atom above the lowest, with another gap and another ranking of the magnetic orders.", "The ground state's moments on uranium are the spins alone, without the orbital moments that spin–orbit coupling brings. The real moments on uranium, and their order, may be quite different, or they may vanish.", "r²SCAN puts the filled 5f levels of uranium too high and the empty ones too low, so the real gap may be much wider than r²SCAN's, as it was by 1.5 to 2 eV in our tests of three dioxides.", "With spin–orbit coupling a gap in r²SCAN is usually too narrow, so it needn't be nearer the real one than the gap without.", "r²SCAN can choose the wrong magnetic order, or give one to a crystal that really has none."], "structure": {"cell": {"a": 4.358, "c": 8.712}, "sites": [["Rb", "2g", 0, 0, 0.254], ["Pa", "1c", 0.5, 0.5, 0], ["U", "1d", 0.5, 0.5, 0.5], ["O", "2e", 0, 0.5, 0.5], ["O", "2f", 0, 0.5, 0], ["O", "2h", 0.5, 0.5, 0.2525]], "relaxed_in": "r²SCAN", "starting_structure": "a calculated one from the Alexandria database"}, "values": {"mean_charges_e": {"Rb": 0.84, "Pa": 2.96, "U": 2.8, "O": -1.24}, "mean_basin_volumes_Å3": {"Rb": 22.4, "Pa": 15.7, "U": 15.4, "O": 14.9}}, "ground_state": {"method": "r²SCAN", "program": "our DFT code", "energy_above_hull_meV_per_atom": 1, "magnetic_order": "antiferromagnetic"}, "run_times": {"this_property": ["Our DFT code, r²SCAN single point with Bader charges (20 atoms, 147 k-points, spin-polarised): 45 s on 16 vCPUs (Intel Xeon)."]}}